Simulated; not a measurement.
{"formula": "Ag3TaS4", "space_group": "P-43m", "property": "point defect", "of": {"defect": "interstitial Ta"}, "method": {"name": "r²SCAN+rVV10 supercell at one k-point, searched from several starting structures in PBEsol, corrected for its size, and set against HSE06's band edges", "program": "VASP 6.6.1, with our DFT code for the band edges and the permittivity, and pydefect 0.10.1 for the correction"}, "notes": ["Charges from +3 to −3 were calculated, in a supercell of 48 atoms whose images lie 10.4 Å apart. There, at one mean-value k-point, away from Γ, VASP relaxed 23 defect structures with PBEsol, and then, with r²SCAN+rVV10, the best at each charge that the defect held. A relaxation stops, often at its first step in the second functional, once it is predicted to gain under 4 meV more in the first or 8 meV in the second, and that gain is counted. One that runs out of steps may have up to 50 meV left. The size correction (after Kumagai and Oba) uses a static permittivity of 4.9.", "Each charge's spin was chosen at a k-point that splits degenerate levels, and in PBEsol unless another came close there, so a higher one may be the true one. Only its likeliest places were calculated, so a lower one may have been missed. Only the nearest neighbours are listed, so longer bonds may be left out.", "The remaining notes are on the crystal's structure and ground state.", "r²SCAN+rVV10 puts Cu's and Ag's filled d levels too high, so such a compound's gap is typically 0.6 to 1.1 eV too narrow, and can close."], "caution": "Some of these results are doubtful; see the notes after them.", "structure": {"cell": {"a": 6.015}, "sites": [["Ag", "3c", 0, 0.5, 0.5], ["Ta", "1b", 0.5, 0.5, 0.5], ["S", "4e", 0.2762, 0.2762, 0.2762]], "relaxed_in": "r²SCAN+rVV10", "starting_structure": "a calculated one, made by putting other elements into a structure from the Materials Project or the Crystallography Open Database and relaxing it with the learned potential PET-OMat"}, "values": {"stable_charges": null, "transition_levels": null, "formation_energy_with_fermi_level_at_valence_band_top_eV": null, "formation_energy_with_fermi_level_in_mid_gap_eV": null}, "ground_state": {"method": "r²SCAN+rVV10", "program": "our DFT code", "energy_above_hull_meV_per_atom": 34, "magnetic_order": "none"}, "notes_on_the_results": {"notes": ["The band edges are HSE06's, by our DFT code, 2.8 eV apart. Aligned by the mean electrostatic potential, HSE06's valence-band top lies 0.41 eV below r²SCAN+rVV10's, and its conduction-band bottom 0.36 eV above r²SCAN+rVV10's, whose gap is 2.01 eV with the supercell's settings. These values leave out spin–orbit coupling, which narrows the ground state's gap by 0.05 eV. Unless it is said below, a deep level stays put while those edges move, so its depth changes by that edge's shift.", "The defect's levels aren't settled, since at a charge of −1 the whole cell rearranged. Started from the same rearrangement, the perfect supercell gains nothing that matters in PBEsol, so the rearrangement is the defect's own, and reaches too far for this cell.", "The study goes on without counting those runs of the defect, so none of the numbers below is settled. As the Fermi level rises through the gap, the defect's charge goes from +2 to +1, then 0, then −2. (+2/+1) lies 0.25 eV above the valence-band top and 2.53 eV below the conduction-band bottom. (+1/0) lies 1.81 eV above the valence-band top and 0.97 eV below the conduction-band bottom. (0/−2) lies 2.65 eV above the valence-band top and 0.13 eV below the conduction-band bottom. It takes more than one electron at once (negative U), and there the charge −1 lies 0.52 eV higher.", "At a charge of +2, with one unpaired electron and 68% of the atoms' spin on one Ta, it has 5 S at 2.21 to 2.59 Å, and 2 Ag atoms have moved 1.7 to 1.8 Å off their sites. At a charge of +1, it has 5 S at 2.25 to 2.69 Å, and 2 Ag atoms have moved 1.7 Å off their sites. At a charge of 0, with one unpaired electron and 59% of the atoms' spin on one Ta, it has 5 S at 2.27 to 2.71 Å, and 2 Ag atoms have moved 1.5 to 1.9 Å off their sites. At a charge of −2, with one unpaired electron and 69% of the atoms' spin on two Ta, it has 4 S at 2.27 to 2.34 Å, and 4 Ag atoms have moved 1.3 to 1.7 Å off their sites.", "Formation energy, not settled: 6.16 eV with the Fermi level in mid-gap (4.52 eV at the valence-band top and 6.31 eV at the conduction-band bottom), under the conditions of growth that favour the defect most, with a chemical potential, counted from the element at 0 K, of −3.11 eV for Ta, in equilibrium with elemental Ag, solid Ag₂S from the Materials Project and solid AgTaS₃ from the Materials Project. Under the conditions that favour it least, it costs 0.61 eV more. These energies put the crystal 34 meV per atom above its competing phases of other formulas, so it is taken as level with them, which narrows the chemical potentials' range or fixes them.", "At a charge of 0 the defect can capture a hole from the valence-band top, which frees 1.81 eV. Its luminescence isn't settled, since its levels aren't, so these numbers are only for information. The atoms then move, by 6.3 amu^½ Å in mass-weighted distance, and give 0.19 eV to phonons, so the emission peaks at 1.62 eV. Of that relaxation, 0.02 eV is the correction for the cell's size, mostly for the ions' polarisation beyond it. The motion and its forces are only those within the cell. By the forces that set off that motion, the phonons' mean energy is 26 meV, and so the Huang–Rhys factor is 7.1. That makes the band 0.17 eV wide at half its height in the cold, and 0.24 eV at 300 K. The two states' parabolas cross 3.5 eV up, which is the classical barrier to capture without light. Any error in HSE06's gap passes into these energies.", "At a charge of −1 and −3 at least one starting structure didn't settle, or rearranged the whole cell, and is left out. Where Ta has a partly filled d or f shell, its levels are less sure, since r²SCAN misplaces such a shell. That near the valence-band top, and at so high a charge, (+2/+1) may not lie in the gap at all, given the error of the correction for the cell's size. That near the conduction-band bottom, and at so high a charge, (0/−2) may not lie in the gap at all, given the error of the correction for the cell's size. (0/−2) lies inside r²SCAN+rVV10's own conduction band, and is in the gap only if it really stays put while that edge moves to HSE06's.", "These further numbers aren't settled. Another state at a charge of −1 isn't counted, since the whole cell rearranged. If it is counted, then by r²SCAN+rVV10's own states, at +3, +2, +1, 0, −1, −2 and −3, (0/−1) lies 0.19 eV below the conduction-band bottom, and (−1/−2) lies 0.07 eV below the conduction-band bottom."], "on_the_method": {"known_error": "This sort of defect wasn't checked systematically, but donors' levels deeper than 0.1 eV were 0.4 eV from measured ones on average, and anion vacancies' 0.6 eV; formation energies were 0.5 eV off for Schottky and Frenkel pairs, nearly all in halides, and a like calculation of neutral oxygen vacancies was 0.8 eV off."}}, "run_times": {"this_property": ["Our DFT code, r²SCAN single point, 2 runs (8 atoms): 7 s (54 k-points) and 8 s (256 k-points) on 4 vCPUs (AMD EPYC).", "Our DFT code, r²SCAN single point with band energies, 3 runs (8 atoms, 54 k-points): from 7 s (bands at 6 k-points) to 11 s (bands at 4 k-points) on 4 vCPUs, summing to 26 s.", "Our DFT code, HSE06 single point with band energies (8 atoms, 54 k-points, bands at 2 k-points): 42 s on 16 vCPUs (AMD EPYC).", "Our DFT code, r²SCAN single point with band energies (8 atoms, 5×5×5 k-mesh, bands at 4 k-points): 6 s on 4 vCPUs (AMD EPYC).", "Our DFT code, r²SCAN DFPT Γ-point phonons, permittivity and Born charges with their ground state (8 atoms, 5×5×5 k-mesh, further k-points of its own for the field's response): 24 s on 16 vCPUs (AMD EPYC).", "pydefect, finite-size charge corrections, 30 runs: 2 to 3 s each on 4 vCPUs, summing to 71 s.", "Its runs, timed or not, include those on the perfect crystal, and any on an element, but not those behind its hull of competing phases."]}}